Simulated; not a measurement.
{"formula": "Pt12CuZn3", "space_group": "P4/mmm", "property": "orbital make-up of the electronic states", "method": {"name": "r²SCAN, with Löwdin's projections of the states", "program": "our DFT code", "known_error": "In our tests on 61 crystals, our DFT code and VASP agreed within 0.05 eV on a centre and 1 point on a share nine times in ten, but another choice of orbitals often changes a share by 10 to 60% of itself, and typically moves a centre by 0.1 eV, or by 0.3 for an early metal's d and 0.7 for a metal's p."}, "notes": ["Our DFT code projects the states on free atoms' orbitals, made orthogonal by Löwdin's method, and our own script averages over energy, so counts and shares are approximate.", "A shell's centre is the mean energy of the middle 80% of its filled states, over all its element's atoms, and its marks are the means around their 10% and 90% points. Its count includes its share of the bonds, so a formally empty shell has one too.", "In our tests against measurement (in arXiv:1505.05245 and arXiv:2007.11150), r²SCAN put the d states of Zn and Cd 1.6 to 3.2 eV too high.", "Energies are from the Fermi level, and states are counted down to −12 eV, or −17 for Zn 3d. A shell may have gaps between its marks, so its centre is a mean and needn't be a level. Weight in a distant band can pull a mark far out, and the centre too.", "Densities of states are of both spins, and are converged to about 5%, except beside narrow peaks and in dips. Those at the Fermi level are averaged over about 0.1 eV, so beside a steep edge they take in its tail.", "The rest of the states lies in shells that aren't named, such as most elements' outer s, or in no orbital, as between the atoms. Most metals' empty p shells aren't projected on, so their neighbours' counts and shares take in part of that weight.", "These states are calculated without spin–orbit coupling, which would split Pt 5d."], "values": {"filled_shells": {"Pt 5d": {"electrons_per_atom": 9.0, "centre_eV": -3.4, "lower_mark_eV": -6.1, "upper_mark_eV": -1.0}, "Cu 3d": {"electrons_per_atom": 9.7, "centre_eV": -2.45, "lower_mark_eV": -4.3, "upper_mark_eV": -1.0}, "Zn 3d": {"electrons_per_atom": 10.0, "centre_eV": -7.22, "lower_mark_eV": -7.6, "upper_mark_eV": -5.9}}, "states_at_the_fermi_level_per_eV_per_atom": 0.8, "mean_states_per_eV_per_atom_in_ranges_from_the_fermi_level": {"−1.5 to 0 eV": 1.04, "−0.3 to 0 eV": 0.69, "0 to 0.3 eV": 0.89, "0 to 1.5 eV": 0.39}, "shares_at_the_fermi_level_percent": {"Pt 5d": 78, "Cu 3d": 2, "the rest": 20}, "states_at_the_fermi_level_per_eV_per_atom_of_its_element": {"Pt 5d": 0.83, "Cu 3d": 0.27, "Zn 3d": 0.015}}, "structure": {"cell": {"a": 3.892, "c": 15.524}, "sites": [["Pt", "1a", 0, 0, 0], ["Pt", "1b", 0, 0, 0.5], ["Pt", "2g", 0, 0, 0.2488], ["Pt", "4i", 0, 0.5, 0.1237], ["Pt", "4i", 0, 0.5, 0.3745], ["Cu", "1c", 0.5, 0.5, 0], ["Zn", "1d", 0.5, 0.5, 0.5], ["Zn", "2h", 0.5, 0.5, 0.2494]], "relaxed_in": "r²SCAN", "starting_structure": "a calculated one from the Alexandria database"}, "ground_state": {"method": "r²SCAN", "program": "our DFT code", "energy_above_hull_meV_per_atom": 0, "magnetic_order": "none"}, "notes_on_the_results": {"notes": ["Within 1.5 eV of the Fermi level the density of states, per eV and atom and averaged over about 0.1 eV, is highest (1.67) at −1.25 eV. Within 1.5 eV of the Fermi level it is lowest (0.082) at the upper end of that range."]}, "run_times": {"this_property": ["Our DFT code, r²SCAN single point with density of states (16 atoms, 243 k-points, 1,445-point k-mesh for the density of states): 29 s on 16 vCPUs (AMD EPYC)."]}}